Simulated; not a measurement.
{"formula": "Bi2B8O15", "space_group": "P2_1", "property": "electronic permittivity and Born charges", "method": {"name": "HSE06 perturbation theory, with the ions held, on the structure from r²SCAN", "program": "dft", "known_error": "In our tests of HSE06 on 19 crystals without moments, the electronic permittivity was typically 2% from the measured one, and at worst 35% too low."}, "notes": ["The indices and the reflectance, at normal incidence, hold well below the gap and above the vibrations, and the polarisability is by Clausius and Mossotti's relation. A single permittivity is a mean over directions, and the single index and the reflectance follow from the mean electronic permittivity. The principal indices are listed lowest first, and the birefringence is their spread.", "Tensors have x along a and y in the plane of a and b, and a Born tensor is that of the atom at its site's listed position, with a row for each direction of the field. An element's sites are numbered in the structure's order.", "The structure's stability wasn't tested in HSE06.", "The values leave out spin–orbit coupling.", "The remaining notes are on the crystal's structure and ground state.", "With spin–orbit coupling a gap in r²SCAN is usually too narrow, so it needn't be nearer the real one than the gap without."], "caution": "The crystal's structure or ground state is in some doubt; see the notes after the results.", "values": {"electronic_permittivity": 2.84, "refractive_index": 1.69, "principal_refractive_indices": [1.631, 1.66, 1.763], "birefringence": 0.132, "reflectance_below_the_gap": 0.065, "electronic_polarisability_Å3_per_formula_unit": 27.3, "electronic_permittivity_tensor": [[2.81, 0, -0.13], [0, 2.66, 0], [-0.13, 0, 3.05]], "born_charges_e": [{"site": "Bi1", "mean": 3.9, "tensor": [[4.43, 0.01, -0.36], [-0.05, 2.86, -0.05], [-0.39, -0.11, 4.41]]}, {"site": "Bi2", "mean": 3.93, "tensor": [[4.46, 0.03, -0.38], [-0.05, 3.01, -0.21], [-0.38, -0.25, 4.32]]}, {"site": "B1", "mean": 2.26, "tensor": [[1.2, -0.41, -0.4], [-0.75, 2.57, -0.83], [-0.4, -0.34, 3.0]]}, {"site": "B2", "mean": 2.23, "tensor": [[1.28, -0.7, -0.33], [-1.04, 2.73, 0.11], [-0.44, 0.55, 2.69]]}, {"site": "B3", "mean": 2.69, "tensor": [[2.72, -0.22, -0.12], [-0.1, 2.34, 0.22], [-0.03, 0.33, 3.03]]}, {"site": "B4", "mean": 2.4, "tensor": [[0.84, 0.05, -0.49], [-0.15, 3.36, 0.47], [-0.27, -0.39, 2.99]]}, {"site": "B5", "mean": 2.24, "tensor": [[1.08, 0.53, -0.09], [1.03, 3.43, 0.57], [-0.06, 0.2, 2.21]]}, {"site": "B6", "mean": 2.23, "tensor": [[2.68, -0.12, 0.12], [-0.01, 0.79, 0.2], [-0.26, -0.05, 3.22]]}, {"site": "B7", "mean": 2.2, "tensor": [[2.73, -0.18, 0.11], [-0.06, 0.73, 0.1], [-0.3, -0.17, 3.15]]}, {"site": "B8", "mean": 2.71, "tensor": [[2.8, -0.08, -0.17], [0, 2.35, 0.16], [-0.01, 0.32, 2.98]]}, {"site": "O1", "mean": -1.63, "tensor": [[-0.58, -0.14, 0.3], [0, -1.94, 1.02], [0.17, 0.93, -2.37]]}, {"site": "O2", "mean": -1.97, "tensor": [[-1.49, 0.11, 0.66], [-0.03, -2.2, -0.33], [0.7, -0.24, -2.21]]}, {"site": "O3", "mean": -1.81, "tensor": [[-0.97, 0.07, 0.23], [0.15, -2.92, -0.5], [0.28, -0.13, -1.54]]}, {"site": "O4", "mean": -1.94, "tensor": [[-2.47, -0.05, -0.22], [0.02, -0.76, 0.19], [-0.47, 0.03, -2.58]]}, {"site": "O5", "mean": -1.5, "tensor": [[-0.91, -0.61, 0.13], [-0.98, -2.43, 0.16], [0.2, 0.29, -1.16]]}, {"site": "O6", "mean": -1.51, "tensor": [[-0.7, -0.23, 0], [-0.53, -2.03, -0.88], [-0.1, -0.58, -1.8]]}, {"site": "O7", "mean": -1.66, "tensor": [[-0.82, 0.34, 0.58], [0.44, -1.67, -0.75], [0.53, -0.63, -2.49]]}, {"site": "O8", "mean": -1.48, "tensor": [[-0.82, 0.28, 0.39], [0.49, -1.4, -0.12], [0.44, -0.22, -2.22]]}, {"site": "O9", "mean": -1.96, "tensor": [[-2.79, 0.09, -0.82], [-0.07, -0.64, -0.15], [-0.59, 0.1, -2.46]]}, {"site": "O10", "mean": -1.78, "tensor": [[-2.37, 0.02, 0.6], [0.12, -0.76, -0.06], [0.81, 0.07, -2.21]]}, {"site": "O11", "mean": -1.94, "tensor": [[-2.5, -0.03, -0.24], [0.05, -0.75, 0.18], [-0.44, 0, -2.57]]}, {"site": "O12", "mean": -1.8, "tensor": [[-2.41, -0.02, 0.59], [0.08, -0.77, -0.08], [0.79, 0.04, -2.22]]}, {"site": "O13", "mean": -1.87, "tensor": [[-1.14, -0.31, 0.13], [-0.49, -3.01, -0.52], [0.16, -0.19, -1.47]]}, {"site": "O14", "mean": -1.98, "tensor": [[-1.5, 0.08, 0.63], [-0.02, -2.29, -0.36], [0.68, -0.23, -2.15]]}, {"site": "O15", "mean": -1.96, "tensor": [[-2.74, 0.04, -0.85], [-0.12, -0.61, -0.19], [-0.64, 0.04, -2.55]]}]}, "structure": {"cell": {"a": 4.324, "b": 22.235, "c": 6.489, "beta": 105.02}, "sites": [["Bi", "2a", 0.112, 0, 0.3948], ["Bi", "2a", 0.3243, 0.1366, 0.165], ["B", "2a", 0.0442, 0.3204, 0.2809], ["B", "2a", 0.0658, 0.2944, 0.9301], ["B", "2a", 0.072, 0.1385, 0.5827], ["B", "2a", 0.1153, 0.2513, 0.588], ["B", "2a", 0.1876, 0.8861, 0.0107], ["B", "2a", 0.216, 0.4979, 0.2349], ["B", "2a", 0.349, 0.6354, 0.2017], ["B", "2a", 0.3632, 0.9958, 0.9821], ["O", "2a", 0.0867, 0.3063, 0.4884], ["O", "2a", 0.0995, 0.096, 0.4169], ["O", "2a", 0.1048, 0.1987, 0.4852], ["O", "2a", 0.1109, 0.0021, 0.7825], ["O", "2a", 0.1124, 0.8441, 0.1482], ["O", "2a", 0.1177, 0.8723, 0.7951], ["O", "2a", 0.1543, 0.2522, 0.8064], ["O", "2a", 0.1601, 0.2838, 0.1468], ["O", "2a", 0.1728, 0.641, 0.9963], ["O", "2a", 0.2435, 0.6344, 0.3805], ["O", "2a", 0.3251, 0.1304, 0.7819], ["O", "2a", 0.3209, 0.4971, 0.0551], ["O", "2a", 0.3242, 0.9378, 0.0918], ["O", "2a", 0.3392, 0.0405, 0.1433], ["O", "2a", 0.3933, 0.4944, 0.4403]], "relaxed_in": "r²SCAN", "starting_structure": "a calculated one from the Materials Project"}, "ground_state": {"method": "r²SCAN", "program": "dft", "energy_above_hull_meV_per_atom": 10, "magnetic_order": "none"}, "notes_on_the_results": {"notes": ["The remaining notes are on the crystal's structure and ground state.", "The ground state's band edges weren't searched for again with spin–orbit coupling, so its gap with that may be too wide.", "Without spin–orbit coupling, a wide gap in r²SCAN of an oxide of Bi is typically within about 10% of the measured edge of absorption."]}, "run_times": {"this_property": ["HSE06 single point (50 atoms, 10 k-points): 78 s on 16 vCPUs (Intel Xeon).", "HSE06 DFPT permittivity and Born charges with their ground state (50 atoms, 10 k-points, further k-points of its own for the field's response): 4.3 min on 32 vCPUs (Intel Xeon).", "Together these used 2.7 vCPU-hours."]}}